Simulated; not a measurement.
{"formula": "Ho5S7", "space_group": "C2/m", "property": "electron–phonon coupling and superconductivity", "method": {"name": "Harmonic phonons and their coupling to the electrons by linear response in r²SCAN, without spin–orbit coupling, and then the isotropic Eliashberg equations, with an assumed μ* of 0.13, the conventional value (arXiv:cond-mat/9604124), which we take at the phonons' root mean square energy", "program": "our DFT code", "known_error": "In our tests on 39 superconductors it gave 0.3 to 5.5 times the measured transition temperature, and typically 1.3 times, on 20 its λ was typically 1.5 times the value inferred from experiment, and a few metals that hardly superconduct, or don't, got transitions of up to 12 K, but no crystal in those tests has 4f moments."}, "notes": ["The mesh of phonons stands for a supercell 11 Å wide. The electrons' smearing of 0.4 eV, with which the phonons were calculated, can hide a weak charge-density wave. For the sums over the Fermi surface, the phonons and their coupling were interpolated onto a much denser mesh.", "The 4f moments of Ho, which would break the pairs and could remove any transition, are left out.", "A transition temperature of zero means that none was found down to 0.1 K.", "The remaining notes are on the crystal's structure and ground state.", "Ho is calculated as trivalent, with its 4f electrons held in the core, so their moment and levels are left out. Its PAW file is pslibrary's, regenerated with an added f projector that was set by agreement with VASP."], "caution": "Some of these results are doubtful; see the notes after them.", "values": {"electron_phonon_coupling_lambda": 0.26, "lambda_by_the_element_that_moves": {"Ho": 0.17, "S": 0.09}, "three_lowest_branches_share_of_lambda_percent": 8, "most_strongly_coupled_share_of_the_zone_that_gives_half_of_lambda_percent": 30, "superconducting_temperature_without_4f_moments_K": 0.0, "superconducting_temperature_at_other_mu_star_without_4f_moments_K": {"0.10": 0, "0.16": 0}, "superconducting_temperature_anisotropic_without_4f_moments_K": 0.0, "sommerfeld_coefficient_with_phonon_enhancement_mJ_per_K2_per_mol_of_formula_units": 3.9, "states_of_both_spins_at_fermi_level_per_eV_per_atom": 0.11, "plasma_energy_eV": 2.2, "root_mean_square_fermi_speed_1e6_m_per_s": 0.62, "coupling_weighted_logarithmic_mean_phonon_energy_meV": 15, "coupling_weighted_root_mean_square_phonon_energy_meV": 20, "lambda_times_mean_square_phonon_energy_meV2": 110, "phonon_energy_below_which_half_of_lambda_lies_meV": 14, "highest_phonon_energy_meV": 44}, "structure": {"cell": {"a": 12.746, "b": 3.776, "c": 11.529, "beta": 104.6}, "sites": [["Ho", "2a", 0, 0, 0], ["Ho", "4i", 0.1117, 0, 0.4214], ["Ho", "4i", 0.2999, 0, 0.1876], ["S", "2d", 0, 0.5, 0.5], ["S", "4i", 0.0416, 0, 0.7851], ["S", "4i", 0.2592, 0, 0.6471], ["S", "4i", 0.3411, 0, 0.9486]], "relaxed_in": "r²SCAN", "starting_structure": "a calculated one from the Materials Project"}, "ground_state": {"method": "r²SCAN", "program": "our DFT code", "energy_above_hull_meV_per_atom": 3, "magnetic_order_without_4f_moments": "none"}, "notes_on_the_results": {"notes": ["With an eighth of the points on the mesh for the Fermi surface, λ comes out within 1%. The full mesh's density of states is within 3% of the converged one. The phonons' own mesh wasn't refined. The phonons were calculated directly at none of the wavevectors that would double the primitive cell, so an instability there could be missed."]}, "run_times": {"this_property": ["Our DFT code, r²SCAN single point (12 atoms, 36 k-points): 8 s on 4 vCPUs (AMD EPYC).", "Our DFT code, r²SCAN single point (12 atoms, 400 k-points): 21 s on 16 vCPUs (Intel Xeon).", "Our DFT code, r²SCAN relaxation (12 atoms, 150 k-points, 4 steps): 11 s on 16 vCPUs (AMD EPYC).", "Our DFT code, r²SCAN DFPT electron–phonon coupling with its ground state, Boltzmann resistivity and Eliashberg equations (12 atoms, 135 k-points, 5-point q-mesh, 2,560-point fine k- and q-mesh): 1.8 h on 60 vCPUs (Intel Xeon).", "Together these used 109 vCPU-hours."]}}